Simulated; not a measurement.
{"formula": "RbCaCuF6", "space_group": "Imma", "property": "relaxed structure and formation energy", "method": {"name": "r²SCAN", "program": "dft", "known_error": "On oxides and halides in our tests, it missed measured formation enthalpies by 0.07 eV per atom and volumes by 1% on average. Its competing phases and elements may have used any of our builds. Put on one zero, their energies agreed within 0.13 meV per atom in nine of ten, but about one magnetic run in fifty ended in another state."}, "notes": ["The hull is built from a list of measured and predicted phases of these elements, in the same method. Most of those were relaxed by a learned potential and then loosely by DFT, which in a few left the potential's cell as it was.", "In our tests the cohesive energies of 22 transition metals missed by 0.4 eV per atom on average, and a compound carries its elements' errors in proportion.", "A label such as F1 counts that element's sites, in the structure's order.", "The formation energy is relative to bcc Rb, fcc Ca, fcc Cu and F₂ molecules.", "Our list of phases has no other structure of this formula, so none was compared.", "r²SCAN can choose the wrong magnetic order, or give one to a crystal that really has none."], "caution": "Some of these results are doubtful; see the notes after them.", "values": {"formation_energy_eV_per_atom": -2.866, "energy_above_hull_meV_per_atom": 19, "cohesive_energy_eV_per_atom": 4.2, "band_gap_eV": 1.49, "gap_is_direct": false, "least_direct_gap_eV": 1.5, "density_g_per_cm3": 3.68, "volume_Å3_per_atom": 15.21, "magnetic_order": "antiferromagnetic", "kind_of_order_is_decided_in_this_method": true, "net_moment_μB_per_formula_unit": 0.0, "dimensions_of_bonding": 3, "is_polar": false, "nearest_neighbours_Å": {"Cu–F": 1.87, "Ca–F": 2.2, "Rb–F": 2.87}, "neighbours": {"Rb": "9 F (1 at 2.87, 4 at 2.98 and 4 at 3.00 Å) [2 more F at 3.63 Å]", "Ca": "8 F (2 at 2.20, 4 at 2.38 and 2 at 2.74 Å) [distorted CaF₈ hexagonal bipyramid]", "Cu": "6 F (4 at 1.87 and 2 at 1.89 Å) [CuF₆ octahedron, angles 84 to 96°]", "F1": "2 Cu at 1.89 Å (149° apart) and 2 Ca at 2.74 Å", "F2": "2 Ca at 2.20 Å (120° apart) and 1 Rb at 2.87 Å", "F3": "1 Cu at 1.87 Å, 1 Ca at 2.38 Å and 2 Rb at 2.98 and 3.00 Å"}, "shortest_distances_of_other_pairs_Å": {"Ca–Cu": 3.61, "Cu–Cu": 3.63, "Ca–Ca": 3.81, "Rb–Cu": 3.9}, "lowest_mixture_of_other_formulas": [{"formula": "RbCuF4", "space_group": "P-62m", "share_of_atoms": 0.667, "formation_energy_eV_per_atom": -2.205, "structure_is_from": "our own calculations"}, {"formula": "CaF2", "space_group": "Fm-3m", "share_of_atoms": 0.333, "formation_energy_eV_per_atom": -4.245, "structure_is_from": "the Materials Project"}], "energy_above_that_mixture_meV_per_atom": 19}, "structure": {"cell": {"a": 7.615, "b": 7.266, "c": 9.894}, "sites": [["Rb", "4e", 0, 0.25, 0.6511], ["Ca", "4c", 0.25, 0.25, 0.25], ["Cu", "4a", 0, 0, 0], ["F", "4e", 0, 0.25, 0.0512], ["F", "4e", 0, 0.25, 0.3609], ["F", "16j", 0.1739, 0.0245, 0.8673]], "relaxed_in": "r²SCAN", "before_relaxation": {"source": "a calculated one from the Alexandria database", "space_group": "Imma", "cell": {"a": 7.604, "b": 7.611, "c": 9.903}, "sites": [["Rb", "4e", 0, 0.25, 0.6504], ["Ca", "4c", 0.25, 0.25, 0.25], ["Cu", "4a", 0, 0, 0], ["F", "4e", 0, 0.25, 0.0563], ["F", "4e", 0, 0.25, 0.3648], ["F", "16j", 0.1757, 0.0225, 0.8661]]}}, "notes_on_the_results": {"notes": ["DFT reaches this structure both by itself and after a learned potential has taken the relaxation's first steps. No distortion of lower symmetry was looked for, except any that an order of spins or orbitals brings, so the crystal may be unstable against one.", "Through its 8 F, Ca shares edges with 2 Ca and 4 Cu. Through its 6 F, Cu shares edges with 4 Ca, and corners with 2 Cu (Cu–F–Cu 149°). That count leaves out Rb.", "The band gap is indirect, from the zone-boundary point k = (0.5, 0.5, 0) to the zone-boundary point k = (0, 0.5, 0.5). The least direct gap lies at the zone-boundary point k = (0.5, 0.5, 0). Here k is in the reciprocal axes of the conventional cell.", "Without a U, the gap in r²SCAN of a compound with moments on an open d shell can be several times too narrow."]}, "run_times": {"relaxation_and_ground_state": ["The learned potential PET-MAD, first guess at the structure, which DFT may not use (18 atoms): 12 s on 4 vCPUs (Intel Xeon).", "r²SCAN single point, 5 runs (18 atoms): from 14 s (72 k-points, light settings) to 36 s (45 k-points, spin-polarised) on 4 vCPUs (Intel Xeon), summing to 2.4 min.", "r²SCAN single point, 12 runs (spin-polarised): from 8 s (18 atoms, 144 k-points) to 41 s (72 atoms, 16 k-points, light settings) on 16 vCPUs, summing to 4.4 min.", "r²SCAN relaxation, 4 runs (18 atoms, spin-polarised): from 14 s (45 k-points, 5 steps) to 37 s (144 k-points, 8 steps) on 16 vCPUs (Intel Xeon), summing to 98 s.", "r²SCAN single point with band energies, 2 runs (18 atoms, 5×5×5 k-mesh, spin-polarised): 30 s (bands at 40 k-points) and 44 s (bands at 80 k-points) on 16 vCPUs (Intel Xeon).", "Together these used 2.1 vCPU-hours."]}}